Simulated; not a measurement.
{"formula": "KNaFeO3", "space_group": "C2/c", "property": "effective masses", "method": {"name": "r²SCAN+U without spin–orbit coupling or phonons, as the bare bands' conductivity masses, averaged over each edge's carriers at 300 K", "program": "The DFT code and BoltzTraP2 26.3.1"}, "notes": ["A carrier's mass is the harmonic mean over directions.", "The distance to the next band is the least at one k-point, among the states within 0.1 eV of the edge.", "The moments are held in their order, which a real crystal may have lost at 300 K. Another order, even of nearly the same energy, can halve or double a heavy mass.", "Values are capped at 50 mₑ. A heavier mass is only rough, and the interpolation's noise can make it far too light.", "These masses can depend strongly on the U, and with the same U two codes differed by a quarter in one of our tests. Real carriers in such a crystal may hop as small polarons, which are left out.", "Coordinates of k are in the reciprocal axes of the conventional cell.", "The remaining notes are on the crystal's structure and ground state.", "In our tests on oxides, the gap in r²SCAN with a U missed measured ones by 0.5 eV on average, and was about as often too wide as too narrow.", "r²SCAN+U can choose the wrong magnetic order, or give one to a crystal that really has none."], "caution": "Some of these results are doubtful; see the notes after them.", "structure": {"cell": {"a": 5.597, "b": 11.121, "c": 5.267, "beta": 98.49}, "sites": [["K", "4e", 0, 0.2438, 0.25], ["Na", "4e", 0, 0.919, 0.25], ["Fe", "4e", 0, 0.5558, 0.25], ["O", "4e", 0, 0.7142, 0.25], ["O", "8f", 0.2101, 0.4605, 0.51]], "relaxed_in": "r²SCAN+U (U = 2.5 eV on Fe)", "starting_structure": "a calculated one from the Alexandria database"}, "values": {"electron_mass_mₑ": 2.9, "electron_masses_by_direction_mₑ": {"at 2° from the normal to the ab plane": 1.4, "at 2° from a": 3.3, "along b": "over 50"}, "electron_density_of_states_mass_mₑ": 5.9, "effective_density_of_conduction_states_at_300_K_per_cm3": 3.6e+20, "conduction_bottom_at": "near k = (0.49, 0, −0.49)", "distance_to_the_next_conduction_band_of_its_spin_eV": 1.47, "hole_mass_mₑ": 7.1, "hole_masses_by_direction_mₑ": {"along c": 3.0, "along b": 17, "normal to the bc plane": 36}, "hole_density_of_states_mass_mₑ": 9.5, "effective_density_of_valence_states_at_300_K_per_cm3": 7.3e+20, "valence_top_at": "zone-boundary point k = (0, 0, 0.5)", "distance_to_the_next_valence_band_of_its_spin_eV": 0.22}, "ground_state": {"method": "r²SCAN+U", "program": "dft", "energy_above_hull_meV_per_atom": 0, "magnetic_order": "antiferromagnetic"}, "notes_on_the_results": {"notes": ["Electrons, whose edge lies at a point near k = (0.49, 0, −0.49): 1.38 mₑ at 2° from the normal to the ab plane, 3.26 at 2° from a and 320 along b, with a harmonic mean of 2.90. Their density-of-states mass, with all bands and valleys, is 5.89 mₑ. At the edge's own wavevector, the next band of its spin lies 1.62 eV higher. Among the states within 0.1 eV of the edge, that vertical distance falls to about 1.47 eV.", "The gap of these bands, 1.25 eV, is well under HSE06's, 2.43, but HSE06 can overstate the gaps of such compounds, so either may be the nearer."], "on_the_method": {"known_error": "We have no test on magnets or on bands as narrow as its holes', whose masses depend strongly on the functional and the U, and whose real carriers often hop as small polarons."}}, "run_times": {"this_property": ["r²SCAN+U single point with band energies, 5 runs (12 atoms, 256 k-points, spin-polarised): from 23 s (bands at 107 k-points) to 59 s (bands at 320 k-points) on 16 vCPUs (AMD EPYC), summing to 3.0 min.", "BoltzTraP2, band interpolation and Boltzmann transport (12 atoms, 10 bands, 626 irreducible k-points): 11 s on 4 vCPUs (Intel Xeon).", "Together these used 48 vCPU-minutes."]}}